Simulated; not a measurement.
{"material": "P6/mmm TaB₂(10-11) on P6₂22 NbGe₂(0001)", "family": "joints between two conductors", "design": {"substrate": "NbGe2", "film": "TaB2", "fit": 1}, "method": "One abrupt interface between two stoichiometric slabs in vacuum, at 0 K, with the film strained to the substrate. Indices are on the axes of each space group's standard setting. Each crystal was relaxed beforehand in r²SCAN+rVV10 in VASP. The learned potential PET-MAD ranked its faces and endings, and with D3 chose the arrangement, and but for magnetic metals and some other magnets set the film's thinning and inner displacements and each slab's far face, which DFT holds as they are. r²SCAN+rVV10 in our DFT code (PAW, 480 eV, dipole correction) relaxed up to 6 Å on each side of the interface, and the same atoms of each slab alone, for up to three pairs of endings. The values are those of the pair with the highest work of separation less the cost of its two cuts, which is the potential's less what the bare slabs gain in DFT.", "check_against_measurements": {"summary": "The works were compared with published values for 30 pairs. The 6 pairs of solid elements, whose values rest on estimated surface energies, were 0.27 J/m² off (root mean square), but the 24 of a metal on a carbide, nitride or boride, mostly measured as liquid drops and then raised by 28% (the median by which the solid metals' calculated surface energies exceed their liquids' measured surface tensions), were 1.3 J/m² too high on average, and their differences hardly beat predicting none (1.15 against 1.26 J/m²). The work functions of 41 faces, nearly all of elements, were 0.31 eV off, and 0.11 eV too low on average. Works between other compounds, and the distance, are unchecked. About a fifth of the library was added after this comparison: most of its magnets, ordered alloys and semimetals, every crystal of over 24 atoms, and those with Pr, Nd or a noble gas.", "properties": {"work of separation": {"bar": "missed, with an error in a change of 1.18 J/m², against a bar of 0.45 and 1.44 for predicting no change", "least_change_taken_as_resolved": "1.45 J/m²"}, "contact potential": {"bar": "missed, with an error in a change of 0.41 eV, against a bar of 0.30 and 0.82 for predicting no change", "least_change_taken_as_resolved": "0.45 eV"}}}, "warnings": ["Nothing tests how far the two crystals would react in time, or whether this interface could be grown. Other faces, endings or oxygen contents can give very different values."], "substrate": {"formula": "NbGe2", "space_group": "P6_222", "lattice_lengths_A": [4.957, 4.957, 6.768], "face": "(0001)", "cells_in_the_ending": 1, "outer_planes_before_relaxing": "NbGe₂, NbGe₂ at 2.3 Å", "on_the_relaxed_bare_face": "each element's outermost atom lies at a depth of 0.0 Å for Ge and 0.2 Å for Nb", "bare_work_function_eV": 4.31}, "film": {"formula": "TaB2", "space_group": "P6/mmm", "lattice_lengths_A": [3.082, 3.082, 3.31], "face": "(10-11)", "cells_in_the_ending": 1, "outer_planes_before_relaxing": "B, Ta at 0.3 Å, B at 0.7 Å, B at 2.1 Å", "on_the_relaxed_bare_face": "each element's outermost atom lies at a depth of 0.0 Å for B and 0.4 Å for Ta", "note": "The lattice lengths are the unstrained crystal's, and the bare levels the strained film's.", "bare_work_function_eV": 4.48}, "fit": "5 cells of TaB₂(10-11) on 3 of NbGe₂(0001), with [10-1-2] along [1-100], in 63.8 Å² and 144 atoms; the film is strained by +0.9% and −3.5% in the plane and +0.9% along its normal", "values": {"work_of_separation_J_per_m2": 2.98, "shortest_distance_across_A": 2.25, "contact_potential_eV": 0.17}, "standard_errors": {}, "definitions": {"work_of_separation_J_per_m2": "The energy to part the interface into two relaxed slabs, with the film still strained.", "shortest_distance_across_A": "The shortest distance between an atom of the substrate and one of the film.", "contact_potential_eV": "The film's work function less the substrate's, on the bare faces that join."}, "search": ["the learned potential PET-MAD, with D3's dispersion, relaxed 30 placings, and has a work of separation of 3.56 J/m² for this one", "NbGe₂ ends, before relaxing and in one cell of its face, in NbGe₂, NbGe₂ at 2.3 Å", "TaB₂ ends, before relaxing and in one cell of its face, in B, Ta at 0.3 Å, B at 0.7 Å, B at 2.1 Å"], "other_endings": [], "bonding": "shortest distance across 2.25 Å (B–Ge, the film's atom first); contacts within 1.17 times their covalent radii and 0.7 Å of both atoms' shortest: B–Ge 3.1 per nm² at 2.25 Å, B–Nb 11.0 per nm² at 2.32–2.63 Å, Ta–Ge 11.0 per nm² at 2.63–2.76 Å", "structure": {"cell_A": [[0.0, 8.586, 0.0], [-7.435, -4.293, 0.0], [0.0, 0.0, 38.4]], "symbols": "Nb Ge Ge Nb Ge Ge Nb Ge Ge Nb Ge Ge Nb Ge Ge Nb Ge Ge Nb Ge Ge Nb Ge Ge Nb Ge Ge Nb Ge Ge Nb Ge Ge Nb Ge Ge Nb Ge Ge Nb Ge Ge Nb Ge Ge Nb Ge Ge Nb Ge Ge Nb Ge Ge B Ta B B Ta B B Ta B B Ta B B Ta B B Ta B B Ta B B Ta B B Ta B B Ta B B Ta B B Ta B B Ta B B Ta B B Ta B B Ta B B Ta B B Ta B B Ta B B Ta B B Ta B B Ta B B Ta B B Ta B B Ta B B Ta B B Ta B B Ta B B Ta B B Ta B", "substrate_atoms": 54, "positions_from_the_learned_potential_A": [[-4.96, 4.29, 7.21], [-2.5, 2.82, 6.98], [-4.95, 1.47, 6.99], [-3.72, 2.15, 9.36], [-6.25, 3.57, 9.31], [-1.2, 0.72, 9.32], [-1.24, 2.15, 11.58], [-3.69, 3.59, 11.58], [-3.74, 0.7, 11.58], [-4.96, 4.29, 13.85], [-2.48, 2.89, 13.83], [-4.94, 1.4, 13.81], [-3.72, 2.13, 16.07], [-6.22, 3.56, 16.1], [-1.22, 0.67, 16.05], [-1.24, 2.12, 18.19], [-3.58, 3.62, 18.24], [-3.78, 0.74, 18.35], [-7.43, 0.0, 7.21], [-4.98, -1.47, 6.98], [-7.43, -2.82, 6.99], [-6.2, -2.15, 9.36], [-1.29, 3.57, 9.31], [-3.68, 5.01, 9.32], [-3.72, 6.44, 11.58], [-6.17, -0.7, 11.58], [-6.22, 4.99, 11.58], [-7.43, 0.01, 13.84], [-4.97, -1.41, 13.82], [-0.0, 1.4, 13.81], [-6.21, -2.18, 16.07], [-1.26, 3.61, 16.04], [-3.7, 5.05, 16.11], [-3.94, -2.07, 18.47], [-6.31, -0.68, 18.19], [-6.18, 5.0, 18.35], [-2.48, 0.0, 7.21], [-0.02, 7.12, 6.98], [-2.47, 5.76, 6.99], [-1.24, 6.44, 9.36], [-3.77, -0.72, 9.31], [-6.15, 0.72, 9.32], [-6.2, 2.15, 11.58], [-1.21, 7.88, 11.58], [-1.26, 4.99, 11.58], [-2.48, -0.02, 13.84], [-0.0, 7.18, 13.83], [-2.47, 5.7, 13.83], [-1.25, 6.44, 16.12], [-3.77, -0.72, 16.09], [-6.16, 0.76, 16.08], [-6.04, 2.21, 18.47], [-1.31, -0.7, 18.32], [-1.16, 5.06, 18.35], [-4.3, 2.19, 31.42], [-2.82, 3.97, 31.0], [-2.82, 1.54, 31.02], [-2.81, 0.44, 29.35], [-4.3, 2.27, 29.01], [-4.3, -0.15, 28.66], [-2.81, 3.0, 27.28], [-2.81, 0.57, 26.93], [-4.3, 2.45, 26.58], [-4.3, 1.32, 25.18], [-2.82, 3.2, 24.84], [-2.81, 0.77, 24.48], [-4.32, 3.94, 23.09], [-4.32, 1.51, 22.74], [-2.84, 3.36, 22.41], [-2.85, 2.26, 20.96], [-4.33, 4.1, 20.68], [-4.32, 1.7, 20.29], [-1.33, 2.19, 31.42], [-7.28, -0.32, 31.0], [-7.28, -2.75, 31.02], [-7.28, -3.86, 29.35], [-1.33, 2.27, 29.01], [-1.33, -0.15, 28.66], [-7.28, -1.3, 27.28], [-7.28, -3.72, 26.93], [-1.33, 2.45, 26.58], [-1.33, 1.32, 25.18], [-7.27, -1.1, 24.84], [-7.28, -3.52, 24.48], [-1.33, 3.93, 23.11], [-1.33, 1.53, 22.74], [-7.26, -0.93, 22.41], [-7.24, -2.02, 20.94], [-1.34, 4.08, 20.77], [-1.33, 1.73, 20.45], [-5.79, -2.1, 31.42], [-4.3, -0.32, 31.0], [-4.3, 5.83, 31.02], [-4.3, 4.73, 29.35], [-5.79, -2.03, 29.01], [-5.79, 4.14, 28.66], [-4.3, -1.3, 27.28], [-4.3, 4.86, 26.93], [-5.79, -1.85, 26.58], [-5.79, -2.97, 25.18], [-4.3, -1.1, 24.83], [-4.31, 5.06, 24.49], [-5.78, -0.35, 23.1], [-5.77, -2.78, 22.73], [-4.29, -0.92, 22.39], [-4.27, -2.05, 20.96], [-5.75, -0.2, 20.69], [-5.75, -2.58, 20.29], [-7.28, 2.19, 31.42], [-5.79, 3.97, 31.0], [-5.79, 1.54, 31.02], [-5.79, 0.44, 29.35], [-7.28, 2.27, 29.01], [-7.28, -0.15, 28.66], [-5.79, 3.0, 27.28], [-5.79, 0.57, 26.93], [-7.28, 2.45, 26.58], [-7.28, 1.32, 25.18], [-5.79, 3.19, 24.83], [-5.78, 0.77, 24.49], [-7.28, 3.95, 23.08], [-7.27, 1.5, 22.76], [-5.8, 3.37, 22.38], [-5.82, 2.23, 20.94], [-7.31, 4.11, 20.61], [-7.33, 1.64, 20.34], [-2.82, 6.48, 31.42], [-1.33, -0.32, 31.0], [-1.33, 5.83, 31.02], [-1.33, 4.73, 29.35], [-2.81, 6.56, 29.01], [-2.81, 4.14, 28.66], [-1.33, 7.29, 27.28], [-1.33, 4.86, 26.93], [-2.81, 6.74, 26.58], [-2.81, 5.61, 25.18], [-1.33, 7.49, 24.83], [-1.33, 5.06, 24.49], [-2.81, -0.34, 23.08], [-2.82, 5.8, 22.76], [-1.32, 7.67, 22.41], [-1.32, 6.52, 21.05], [-2.76, -0.18, 20.64], [-2.76, 5.95, 20.38]], "relaxed_positions_A": [[-4.96, 4.29, 7.21], [-2.5, 2.82, 6.98], [-4.95, 1.47, 6.99], [-3.72, 2.15, 9.36], [-6.25, 3.57, 9.31], [-1.2, 0.72, 9.32], [-1.24, 2.15, 11.58], [-3.69, 3.59, 11.58], [-3.74, 0.7, 11.58], [-4.96, 4.29, 13.86], [-2.48, 2.9, 13.83], [-4.96, 1.4, 13.82], [-3.71, 2.13, 16.08], [-6.25, 3.56, 16.1], [-1.22, 0.69, 16.07], [-1.27, 2.18, 18.2], [-3.65, 3.63, 18.23], [-3.79, 0.7, 18.35], [-7.43, 0.0, 7.21], [-4.98, -1.47, 6.98], [-7.43, -2.82, 6.99], [-6.2, -2.15, 9.36], [-1.29, 3.57, 9.31], [-3.68, 5.01, 9.32], [-3.72, 6.44, 11.58], [-6.17, -0.7, 11.58], [-6.22, 4.99, 11.58], [-7.43, 0.02, 13.85], [-4.96, -1.4, 13.83], [-0.01, 1.4, 13.82], [-6.23, -2.16, 16.08], [-1.28, 3.62, 16.04], [-3.7, 5.04, 16.1], [-3.93, -2.08, 18.51], [-6.33, -0.68, 18.24], [-6.19, 5.0, 18.36], [-2.48, 0.0, 7.21], [-0.02, 7.12, 6.98], [-2.47, 5.76, 6.99], [-1.24, 6.44, 9.36], [-3.77, -0.72, 9.31], [-6.15, 0.72, 9.32], [-6.2, 2.15, 11.58], [-1.21, 7.88, 11.58], [-1.26, 4.99, 11.58], [-2.49, -0.01, 13.86], [-0.0, 7.18, 13.84], [-2.48, 5.7, 13.83], [-1.26, 6.45, 16.14], [-3.78, -0.72, 16.1], [-6.15, 0.74, 16.11], [-6.05, 2.2, 18.51], [-1.31, -0.68, 18.35], [-1.23, 5.01, 18.36], [-4.28, 2.19, 31.49], [-2.79, 3.97, 31.07], [-2.79, 1.54, 31.09], [-2.79, 0.43, 29.42], [-4.28, 2.27, 29.08], [-4.28, -0.15, 28.73], [-2.79, 3.0, 27.34], [-2.79, 0.57, 26.99], [-4.28, 2.45, 26.64], [-4.28, 1.32, 25.25], [-2.8, 3.18, 24.9], [-2.79, 0.77, 24.53], [-4.29, 3.91, 23.15], [-4.29, 1.48, 22.8], [-2.81, 3.35, 22.45], [-2.82, 2.24, 21.0], [-4.29, 4.06, 20.75], [-4.31, 1.66, 20.32], [-1.31, 2.19, 31.49], [-7.26, -0.32, 31.07], [-7.26, -2.75, 31.09], [-7.26, -3.86, 29.42], [-1.31, 2.27, 29.08], [-1.31, -0.15, 28.73], [-7.25, -1.3, 27.34], [-7.25, -3.72, 26.99], [-1.31, 2.45, 26.64], [-1.31, 1.32, 25.25], [-7.25, -1.11, 24.9], [-7.25, -3.52, 24.53], [-1.3, 3.91, 23.17], [-1.3, 1.51, 22.81], [-7.23, -0.94, 22.45], [-7.22, -2.05, 21.0], [-1.3, 4.07, 20.84], [-1.3, 1.72, 20.47], [-5.77, -2.11, 31.49], [-4.28, -0.32, 31.07], [-4.28, 5.83, 31.09], [-4.28, 4.73, 29.42], [-5.77, -2.03, 29.08], [-5.77, 4.14, 28.73], [-4.28, -1.3, 27.34], [-4.28, 4.86, 26.99], [-5.77, -1.85, 26.64], [-5.77, -2.97, 25.25], [-4.28, -1.1, 24.91], [-4.28, 5.06, 24.54], [-5.75, -0.39, 23.16], [-5.74, -2.81, 22.8], [-4.26, -0.94, 22.41], [-4.25, -2.09, 20.99], [-5.75, -0.23, 20.76], [-5.73, -2.62, 20.34], [-7.26, 2.19, 31.49], [-5.77, 3.97, 31.07], [-5.77, 1.54, 31.09], [-5.77, 0.43, 29.42], [-7.25, 2.27, 29.08], [-7.25, -0.15, 28.73], [-5.77, 3.0, 27.34], [-5.77, 0.57, 26.99], [-7.25, 2.45, 26.64], [-7.25, 1.32, 25.25], [-5.76, 3.19, 24.91], [-5.76, 0.76, 24.54], [-7.25, 3.92, 23.12], [-7.25, 1.48, 22.82], [-5.78, 3.35, 22.41], [-5.8, 2.2, 20.98], [-7.29, 4.12, 20.63], [-7.3, 1.61, 20.41], [-2.79, 6.48, 31.49], [-1.31, -0.32, 31.07], [-1.31, 5.83, 31.09], [-1.31, 4.73, 29.42], [-2.79, 6.56, 29.08], [-2.79, 4.14, 28.73], [-1.31, 7.29, 27.34], [-1.31, 4.86, 26.99], [-2.79, 6.74, 26.64], [-2.79, 5.61, 25.25], [-1.3, 7.49, 24.9], [-1.3, 5.06, 24.54], [-2.79, -0.37, 23.13], [-2.8, 5.79, 22.82], [-1.3, 7.66, 22.44], [-1.3, 6.5, 21.11], [-2.74, -0.19, 20.66], [-2.74, 5.9, 20.42]], "largest_force_eV_per_A": 0.057}, "run_times": ["structure search with the learned potential PET-MAD and D3 (144 atoms): 215 s on 16 vCPUs (AMD EPYC).", "r²SCAN+rVV10 relaxation of a slab in our DFT code, 3 runs (54 to 144 atoms): 34 to 190 s each on 16 vCPUs (AMD EPYC, Intel Xeon).", "r²SCAN+rVV10 single point of a slab in our DFT code, 3 runs (54 to 144 atoms): 24 to 212 s each on 16 vCPUs (AMD EPYC, Intel Xeon)."]}